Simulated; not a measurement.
{"formula": "CsTlF3", "space_group": "Fm-3m", "property": "relaxed structure and formation energy", "method": {"name": "r²SCAN", "program": "our DFT code", "known_error": "On oxides and halides in our tests, it missed measured formation enthalpies by 0.07 eV per atom and volumes by 1% on average. Its competing phases and elements may have used any of our builds. Put on one zero, their energies agreed within 0.13 meV per atom in nine of ten, but about one magnetic run in fifty ended in another state."}, "notes": ["The values with spin–orbit coupling rest on a further run, with no atom moved. All the others leave it out. In our tests on six compounds, our DFT code and VASP differed by 0.01 eV per atom on average in the coupling's effect on the formation energy.", "The hull is built from a list of measured and predicted phases of these elements, in the same method. Most of those were relaxed by a learned potential and then loosely by DFT, which in a few left the potential's cell as it was.", "Without spin–orbit coupling, which lowers free atoms of Tl, Pb, Bi and Po, the cohesive energy is too high.", "A label such as Tl1 counts that element's sites, in the structure's order.", "The formation energy is relative to bcc Cs, hcp Tl and F₂ molecules.", "The gap of a halide in r²SCAN is typically 25 to 35% too narrow, by our tests."], "caution": "Some of these results are doubtful; see the notes after them.", "values": {"formation_energy_eV_per_atom": -2.442, "energy_above_hull_meV_per_atom": 0, "cohesive_energy_eV_per_atom": 3.52, "band_gap_eV": 2.59, "gap_is_direct": false, "least_direct_gap_eV": 3.1, "density_g_per_cm3": 5.97, "volume_Å3_per_atom": 21.94, "magnetic_order": "none", "formation_energy_with_spin_orbit_eV_per_atom": -2.411, "band_gap_with_spin_orbit_eV": 2.55, "least_direct_gap_with_spin_orbit_eV": 3.09, "dimensions_of_bonding": 3, "is_polar": false, "nearest_neighbours_Å": {"Tl–F": 2.17, "Cs–F": 3.39}, "neighbours": {"Cs": "12 F at 3.39 Å [CsF₁₂ cuboctahedron]", "Tl1": "6 F at 2.17 Å [TlF₆ octahedron]", "Tl2": "6 F at 2.61 Å [TlF₆ octahedron]", "F": "2 Tl at 2.17 and 2.61 Å (180° apart) and 4 Cs at 3.39 Å"}, "lowest_mixture_of_other_formulas": [{"formula": "Cs2TlF5", "space_group": "C2/m", "share_of_atoms": 0.8, "formation_energy_eV_per_atom": -2.58, "structure_is_by_analogy": true}, {"formula": "TlF", "space_group": "Pbcm", "share_of_atoms": 0.2, "formation_energy_eV_per_atom": -1.882, "structure_is_from": "the Materials Project"}], "energy_above_that_mixture_meV_per_atom": -2}, "structure": {"cell": {"a": 9.574}, "sites": [["Cs", "8c", 0.25, 0.25, 0.25], ["Tl", "4a", 0, 0, 0], ["Tl", "4b", 0.5, 0.5, 0.5], ["F", "24e", 0.2269, 0, 0]], "relaxed_in": "r²SCAN", "before_relaxation": {"source": "a calculated one from the Materials Project", "space_group": "Fm-3m", "cell": {"a": 9.56}, "sites": [["Cs", "8c", 0.25, 0.25, 0.25], ["Tl", "4a", 0, 0, 0], ["Tl", "4b", 0.5, 0.5, 0.5], ["F", "24e", 0.2277, 0, 0]]}}, "notes_on_the_results": {"notes": ["A learned potential took the relaxation's first steps, and DFT finished it. Its relaxation looked for no distortion of lower symmetry, except any that an order of spins or orbitals brings. A separate calculation of its harmonic phonons, in the same method, gave an imaginary mode. That may mean that the crystal would distort at 0 K. These values are for the structure as given.", "Through its 6 F, each Tl shares corners with 6 Tl (Tl–F–Tl 180°). That count leaves out Cs.", "Another structure of this formula, one from OQMD in space group R-3, lies 4 meV per atom below the crystal, which counts as a tie, and has nearly the same volume.", "The relaxed crystal is itself among the listed phases, one from the Materials Project, and the Materials Project or the COD lists a sample in its space group.", "No moments survive from a start with parallel spins.", "The band gap is indirect, from X to L. The least direct gap lies at W."]}, "run_times": {"relaxation_and_ground_state": ["Our DFT code, r²SCAN single point, 3 runs (10 atoms): from 6 s (3×3×3 k-mesh) to 10 s (4×4×4 k-mesh, spin-polarised) on 4 vCPUs (AMD EPYC), summing to 23 s.", "Our DFT code, r²SCAN relaxation (10 atoms, 4×4×4 k-mesh, 5 steps): 11 s on 4 vCPUs (AMD EPYC).", "Our DFT code, r²SCAN single point with band energies, 4 runs (10 atoms, 4×4×4 k-mesh): from 7 s (bands at 15 k-points) to 9 s (bands at 20 k-points) on 4 vCPUs (AMD EPYC), summing to 32 s.", "Our DFT code, r²SCAN+SOC single point with band energies (10 atoms, 3×3×3 k-mesh, bands at 10 k-points): 11 s on 4 vCPUs (AMD EPYC).", "Together these used 5.1 vCPU-minutes."]}}